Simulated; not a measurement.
{"formula": "ZrCu2", "space_group": "P6/mmm", "property": "optical response and colour of a metal", "method": {"name": "r²SCAN", "program": "dft", "known_error": "In our tests on 21 metals, its reflectance near 633 nm missed the measured one by 4 percentage points in the median, but by 19 to 28 in copper, TiN and AuAl₂, and in an earlier test by 38 in VN."}, "notes": ["The spectrum is that of independent particles, without local fields or spin–orbit coupling. The free electrons' damping isn't calculated, but taken as 0.1 eV. The transitions between bands are smeared by 0.1 eV, and their lifetimes, which would smooth peaks and dips, are left out.", "A reflectance is a flat surface's at normal incidence, and the colour is that of its mirror reflection in daylight. They and ε are means over polarisations. The film is free-standing and has that mean ε, and the sunlight is AM1.5G. The sphere is far smaller than the wavelength, and a value for a range is a mean over photon energy.", "r²SCAN puts the filled d bands of Cu too high, so any transitions from them begin too low, in a true metal by some tenths of an eV.", "The lowest plasmon is taken as the first energy at which ε₁ rises through zero with an ε₂ under 2, or under 5 if that zero is sharp. The strongest peak of energy loss can lie far higher. Over 8 eV ε₁ often grazes zero, so the plasmon can be many eV wide, and another zero could have counted. Its energy hasn't been tested against measurement."], "structure": {"cell": {"a": 4.262, "c": 2.885}, "sites": [["Zr", "1a", 0, 0, 0], ["Cu", "2d", "1/3", "2/3", 0.5]], "relaxed_in": "r²SCAN", "starting_structure": "a calculated one from the Alexandria database"}, "values": {"unscreened_plasma_energy_of_free_electrons_eV": 4.4, "least_unscreened_plasma_energy_over_polarisations_eV": 4.19, "polarisation_of_plasmon_and_onset": "along c", "lowest_plasmon_eV": 14.03, "interband_onset_eV": null, "reflectance_percent": {"450 nm": 54, "550 nm": 63, "633 nm": 69, "650 nm": 68}, "permittivity_at_633_nm": {"ε1": -17, "ε2": 28}, "interband_ε2": {"0.5 eV": 49, "0.75 eV": 45, "1 eV": 44, "1.25 eV": 45, "1.5 eV": 46, "2 eV": 25, "3 eV": 12, "5 eV": 5.6}, "plasmonic_quality_−ε1/ε2_at_633_nm": 0.6, "colour_CIELAB": {"L*": 84, "a*": 3, "b*": 9, "C*": 9}, "sunlight_absorbed_by_an_opaque_piece_percent": 36, "daylight_through_a_10_nm_film_percent": 22, "width_of_hyperbolic_range_eV": 0.0, "absorption_of_a_small_sphere_in_water_um2_per_um3": {"400 to 700 nm": 16, "700 to 1350 nm": 3.6}, "mean_interband_ε2_from_800_to_2500_nm": 45}, "ground_state": {"method": "r²SCAN", "program": "dft", "energy_above_hull_meV_per_atom": 22, "magnetic_order": "none"}, "notes_on_the_results": {"notes": ["The free electrons' plasma energy is 4.40 eV (4.2 across c and 4.8 along c). The plasmon is given for light polarised along c, where the crystal conducts best. That polarisation's ε₁ first rises through zero at 0.60 eV, but with an ε₂ of 47 that is too damped to count as a plasmon. The lowest zero that is sharp, or has little loss, is the plasmon at 14.03 eV.", "Up to 8 eV, the mean ε₂ of the transitions between bands has a local peak of 7.3 at 6.1 eV. For light polarised along c, the ε₂ of the transitions between bands is already over 1 at 0.3 eV, the lowest energy that is looked at, so no onset is given. A clear window, in which it stays under 1 just above the plasmon, is looked for only where the plasmon lies under 5 eV.", "At 633 nm, by axis, ε is −9.5 + 19i across c and −31 + 46i along c. Depending on the polarisation, it reflects 64% across c and 78% along c, a contrast of 14 points.", "Between 0.5 and 5 eV, a small sphere of it in water absorbs with its most prominent peak at 4.88 eV, where its cross-section for each volume is 84 μm² per μm³ and ε is −1.5 + 5.2i for the polarisation that absorbs most. The sphere's plasmon needs ε₁ near −3.5 and a small ε₂.", "From 5.13 eV to 6.15 eV, ε₁ is negative for one polarisation and positive for another, and that is the widest of several such stretches. But to count as hyperbolic it has to be larger in size than ε₂ in both, and no such range is 0.05 eV wide. Within that stretch it comes nearest at 5.72 eV, where ε is 1.6 + 6.2i across c and −5.1 + 7.1i along c."]}, "run_times": {"this_property": ["r²SCAN single point with independent-particle optics (3 atoms, 1,500 k-points, 46 bands, k·p interpolation between the k-points): 24 s on 4 vCPUs (AMD EPYC)."]}}